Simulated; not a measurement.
{"formula": "LiH2PO2", "space_group": "C2/m", "property": "effective masses", "method": {"name": "r²SCAN+rVV10 without spin–orbit coupling or phonons, as the bare bands' conductivity masses, averaged over each edge's carriers at 300 K", "program": "The DFT code and BoltzTraP2 26.3.1", "known_error": "We have no test on bands as narrow as its holes', whose masses depend strongly on the functional, and whose real carriers often hop as small polarons, while in our tests the electrons' masses of 12 semiconductors were 8% off HSE06's."}, "notes": ["The layers lie in the ab plane.", "A carrier's mass is the harmonic mean over directions.", "The distance to the next band is the least at one k-point, among the states within 0.1 eV of the edge.", "Coordinates of k are in the reciprocal axes of the conventional cell.", "The remaining notes are on the crystal's structure and ground state.", "The gap in r²SCAN+rVV10 is typically 20 to 30% too narrow, by our tests."], "structure": {"cell": {"a": 9.424, "b": 5.246, "c": 6.294, "beta": 110.16}, "sites": [["Li", "4g", 0, 0.2502, 0], ["H", "8j", 0.1462, 0.2115, 0.5696], ["P", "4i", 0.1872, 0, 0.7172], ["O", "4i", 0.0892, 0, 0.8628], ["O", "4i", 0.3567, 0, 0.8311]], "relaxed_in": "r²SCAN+rVV10", "starting_structure": "a measured one from the Crystallography Open Database"}, "values": {"electron_mass_mₑ": 0.96, "electron_masses_by_direction_mₑ": {"along b": 0.49, "at 9° from the normal to the ab plane": 1.4, "at 9° from a": 2.6}, "electron_mass_within_layers_mₑ": 0.82, "electron_density_of_states_mass_mₑ": 1.6, "effective_density_of_conduction_states_at_300_K_per_cm3": 5e+19, "conduction_bottom_at": "zone-boundary point k = (1, 0, 0)", "distance_to_the_next_conduction_band_eV": 0.16, "hole_mass_mₑ": 5.0, "hole_masses_by_direction_mₑ": {"along b": 4.1, "at 20° from the normal to the ab plane": 5.0, "at 20° from a": 6.3}, "hole_mass_within_layers_mₑ": 4.9, "hole_density_of_states_mass_mₑ": 6.5, "effective_density_of_valence_states_at_300_K_per_cm3": 4.2e+20, "valence_top_at": "near k = (0.34, 0, 0.18)", "distance_to_the_next_valence_band_eV": 0.28}, "ground_state": {"method": "r²SCAN+rVV10", "program": "dft", "energy_above_hull_meV_per_atom": 55, "magnetic_order": "none"}, "notes_on_the_results": {"notes": ["The remaining notes are on the crystal's structure and ground state.", "Its volume ends 5% smaller than in the measured structure from which it began. The calculation leaves out thermal and zero-point expansion."]}, "run_times": {"this_property": ["r²SCAN+rVV10 single point with band energies, 5 runs (12 atoms, 72 k-points): from 6 s (bands at 255 k-points) to 10 s (bands at 277 k-points) on 16 vCPUs (AMD EPYC), summing to 37 s.", "BoltzTraP2, band interpolation and Boltzmann transport (12 atoms, 5 bands, 610 irreducible k-points): 13 s on 4 vCPUs (AMD EPYC).", "Together these used 11 vCPU-minutes."]}}